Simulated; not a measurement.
{"material": "WSi₂N₄ on MoTeS", "family": "stacked monolayers of unlike semiconductors", "design": {"first": "MoTeS", "second": "WSi2N4"}, "what": "The band offsets of one monolayer on another. The barrier for an electron is the second sheet's conduction edge less the first's, and for a hole the first's valence edge less the second's. Where a sheet's two faces are of different elements, the one named last faces the other sheet. A polar sheet's free structure may be given either way up. No sheet's stability was tested. Structures are Cartesian, in Å.", "method": "Each free sheet is relaxed in r²SCAN+rVV10 within its structure type, after a rough relaxation in PBEsol. Its band edges against the vacuum are HSE06's, with r²SCAN's shift by spin–orbit coupling. A slightly strained common cell, relaxed in r²SCAN+rVV10, adds the dipole that joining makes. It stands for a twisted or incommensurate stack, on which the spacing and binding depend. The sheets' mixing of states and screening of each other are left out, as are excitons, and an alloy is one ordered cell. All is in VASP, without spin polarisation.", "check_against_measurements": {"summary": "No barrier for electrons was scored against a measurement in this family. Five between dichalcogenides of Mo, W or Pt were missed by 0.07 eV on average (Baranowski 2017, Li 2021, Catanzaro 2023, Zhao 2024, Zhang 2025). The one that was found for another sheet, from MoS₂ into BN, is converted from two measurements for holes that disagree (Xing 2020, Huberich 2026), and the calculation is 1.3 eV under their mean. The barrier for holes failed its check, mostly through doubtful measurements that it missed by up to 2.8 eV, as from WSe₂ into SnS₂ (Zribi 2019). It was 0.4 to 0.5 eV too small into BN from three dichalcogenides (Ulstrup 2019, Sushko 2020, Magorrian 2022), and 0.4 too large from MoSe₂ into PbI₂ (Xiao 2020). From WS₂ into GaS it is 0.97 eV, against 0.58 for stoichiometric GaS and 0.92 for a sulphur-poor film (Lu 2021). The least change below is a guess from those misses. No binding energy was checked.", "properties": {"barrier for electrons": {"bar": "unchecked", "least_change_taken_as_resolved": "0.6 eV"}}, "failed": {"barrier for holes": "an error in a change of 1.12 eV, against a bar of 0.35 and 1.07 for predicting no change, mostly through three doubtful measurements among nine"}}, "caution": "Some of these results are doubtful; see the notes after them.", "first": {"name": "MoTeS", "formula": "MoTeS", "structure_type": "trigonal prisms, like MoS₂", "edges_against_the_facing_vacuum_eV": {"r2SCAN": {"valence": -6.036, "conduction": -4.918}, "HSE06": {"valence": -6.316, "conduction": -4.807}, "HSE06_with_spin_orbit_shift": {"valence": -6.302, "conduction": -4.812}}, "edges_in_this_cell's_zone": ["0.06 Å⁻¹ from Γ", "K"], "gap_eV": 1.49, "least_direct_gap_eV": 1.747, "vacuum_rise_from_far_to_facing_side_eV": 1.564, "before_relaxing": {"symbols": ["S", "Mo", "Te"], "cell": [[3.1571, 0.0, 0.0], [-1.57855, 2.734129, 0.0], [0.0, 0.0, 17.622371]], "positions": [[-0.0, 1.822753, 7.0], [0.0, 0.0, 8.576602], [-0.0, 1.822753, 10.622371]]}, "relaxed": {"symbols": ["S", "Mo", "Te"], "cell": [[3.353592, 0.0, 0.0], [-1.676796, 2.904296, 0.0], [0.0, 0.0, 17.358721]], "positions": [[-0.0, 1.936197, 7.0], [-0.0, 0.0, 8.468787], [-0.0, 1.936197, 10.358721]]}}, "second": {"name": "WSi2N4", "formula": "WSi2N4", "structure_type": "seven planes, like MoSi₂N₄", "edges_against_the_facing_vacuum_eV": {"r2SCAN": {"valence": -5.199, "conduction": -2.913}, "HSE06": {"valence": -5.583, "conduction": -2.824}, "HSE06_with_spin_orbit_shift": {"valence": -5.598, "conduction": -2.868}}, "edges_in_this_cell's_zone": ["Γ", "K"], "gap_eV": 2.73, "least_direct_gap_eV": 2.76, "vacuum_rise_from_far_to_facing_side_eV": 0.0, "before_relaxing": {"symbols": ["N", "Si", "N", "W", "N", "Si", "N"], "cell": [[2.9484, 0.0, 0.0], [-1.4742, 2.553389, 0.0], [0.0, 0.0, 21.318539]], "positions": [[1.4742, 0.85113, 7.0], [0.0, 1.70226, 7.643982], [0.0, 1.70226, 9.463982], [0.0, 0.0, 10.659269], [0.0, 1.70226, 11.854557], [0.0, 1.70226, 13.674557], [1.4742, 0.85113, 14.318539]]}, "relaxed": {"symbols": ["N", "Si", "N", "W", "N", "Si", "N"], "cell": [[2.895136, 0.0, 0.0], [-1.447568, 2.507261, 0.0], [0.0, 0.0, 20.969224]], "positions": [[1.447568, 0.835754, 7.0], [0.0, 1.671507, 7.492922], [0.0, 1.671507, 9.227917], [0.0, -0.0, 10.484612], [0.0, 1.671507, 11.741307], [0.0, 1.671507, 13.476302], [1.447568, 0.835754, 13.969224]]}}, "alignment": "type II, with electrons in MoTeS and holes in WSi₂N₄, 0.91 eV apart", "barriers_from_first_into_second_eV": {"electron": 1.82, "hole": -0.579}, "stack": {"principal_strains": [[-0.0016, -0.0016], [0.0016, 0.0016]], "spacing_A": 3.304, "rigid_binding_meV_per_A2": 19.71, "rise_of_second_sheet_by_the_dipole_eV": -0.124, "before_relaxing": {"symbols": ["S", "Mo", "Te", "S", "Mo", "Te", "S", "Mo", "Te", "N", "Si", "N", "W", "N", "Si", "N", "N", "Si", "N", "W", "N", "Si", "N", "N", "Si", "N", "W", "N", "Si", "N", "N", "Si", "N", "W", "N", "Si", "N"], "cell": [[5.799439, 0.0, 0.0], [-2.899719, 5.022462, 0.0], [0.0, 0.0, 27.522945]], "positions": [[1.933146, 3.348308, 10.358721], [0.0, 3.348308, 8.889934], [1.933146, 3.348308, 7.0], [1.933146, 0.0, 10.358721], [0.0, 0.0, 8.889934], [1.933146, 0.0, 7.0], [-0.966573, 1.674154, 10.358721], [2.89972, 1.674154, 8.889934], [-0.966573, 1.674154, 7.0], [4.65958, 1.007077, 20.522945], [0.31, 1.844154, 20.030023], [0.31, 1.844154, 18.295028], [-1.13986, 2.681231, 17.038333], [0.31, 1.844154, 15.781638], [0.31, 1.844154, 14.046643], [4.65958, 1.007077, 13.553721], [1.75986, 1.007077, 20.522945], [3.209719, 1.844154, 20.030023], [3.209719, 1.844154, 18.295028], [1.75986, 2.681231, 17.038333], [3.209719, 1.844154, 15.781638], [3.209719, 1.844154, 14.046643], [1.75986, 1.007077, 13.553721], [3.20972, 3.518308, 20.522945], [-1.13986, 4.355385, 20.030023], [-1.13986, 4.355385, 18.295028], [0.31, 0.17, 17.038333], [-1.13986, 4.355385, 15.781638], [-1.13986, 4.355385, 14.046643], [3.20972, 3.518308, 13.553721], [0.31, 3.518308, 20.522945], [1.75986, 4.355385, 20.030023], [1.75986, 4.355385, 18.295028], [3.209719, 0.17, 17.038333], [1.75986, 4.355385, 15.781638], [1.75986, 4.355385, 14.046643], [0.31, 3.518308, 13.553721]]}, "relaxed": {"symbols": ["S", "Mo", "Te", "S", "Mo", "Te", "S", "Mo", "Te", "N", "Si", "N", "W", "N", "Si", "N", "N", "Si", "N", "W", "N", "Si", "N", "N", "Si", "N", "W", "N", "Si", "N", "N", "Si", "N", "W", "N", "Si", "N"], "cell": [[5.799439, 0.0, 0.0], [-2.899719, 5.022462, 0.0], [0.0, 0.0, 27.631303]], "positions": [[1.931137, 3.348368, 10.363079], [-0.00028, 3.34827, 8.890461], [1.93309, 3.348303, 7.000165], [1.933548, -0.002661, 10.362241], [-0.00026, -1.7e-05, 8.892538], [1.932843, 0.00017, 7.000157], [-0.965613, 1.676774, 10.360612], [2.899566, 1.674237, 8.892723], [-0.966903, 1.674023, 7.0], [4.660286, 1.006959, 20.631119], [0.310962, 1.844038, 20.137421], [0.30987, 1.84418, 18.403298], [-1.140249, 2.681344, 17.146624], [0.309647, 1.844413, 15.891007], [0.309225, 1.844311, 14.153733], [4.658945, 1.005237, 13.669067], [1.760565, 1.006959, 20.631271], [3.210666, 1.844045, 20.137438], [3.209613, 1.844184, 18.403316], [1.759477, 2.681241, 17.146716], [3.209557, 1.844421, 15.891069], [3.209435, 1.844287, 14.153974], [1.759343, 1.009213, 13.666776], [3.210425, 3.518191, 20.631303], [-1.138912, 4.355275, 20.137435], [-1.139979, 4.355447, 18.40327], [0.309617, 0.170044, 17.14654], [-1.139893, 4.355695, 15.89052], [-1.140005, 4.355855, 14.152585], [3.211052, 3.518325, 13.665129], [0.310709, 3.518192, 20.631155], [1.760823, 4.355272, 20.137424], [1.759756, 4.355428, 18.403284], [3.209384, 0.17005, 17.146556], [1.759758, 4.354919, 15.890813], [1.759546, 4.354516, 14.15324], [0.309323, 3.518192, 13.664019]]}}, "notes_on_the_results": {"warnings": ["One barrier is too near zero for this method to settle the type of alignment."]}, "run_times": ["r²SCAN+rVV10 relaxation of a free sheet in VASP, on 10×10 k-points (3 atoms): 472 s on 16 vCPUs (Intel Xeon).", "r²SCAN and HSE06 bands of a free sheet in VASP, on 18×18 k-points, 2 runs (3 to 7 atoms): 262 to 476 s each on 16 vCPUs (Intel Xeon).", "r²SCAN bands of a free sheet with spin–orbit coupling in VASP, on 36×36 k-points, 2 runs (3 to 7 atoms): 470 to 925 s each on 16 vCPUs (AMD EPYC, Intel Xeon).", "r²SCAN+rVV10 relaxation of a free sheet in VASP, on 11×11 k-points (7 atoms): 219 s on 16 vCPUs (AMD EPYC).", "r²SCAN+rVV10 search for the stack's spacing in VASP, on 4×4 k-points (37 atoms): 1,148 s on 16 vCPUs (AMD EPYC).", "r²SCAN+rVV10 relaxation of the stack in VASP, on 4×4 k-points (37 atoms): 827 s on 16 vCPUs (AMD EPYC).", "r²SCAN+rVV10 energy and dipole of the stack in VASP, on 4×4 k-points (37 atoms): 314 s on 16 vCPUs (Intel Xeon).", "r²SCAN+rVV10 energy and dipole of the stack's lower sheet in VASP, on 4×4 k-points (9 atoms): 159 s on 16 vCPUs (AMD EPYC).", "r²SCAN+rVV10 energy and dipole of the stack's upper sheet in VASP, on 4×4 k-points (28 atoms): 210 s on 16 vCPUs (AMD EPYC)."]}